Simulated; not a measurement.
{"formula": "Y2FeAl4Ge2", "space_group": "I4/mmm", "property": "Bader charges", "method": {"name": "r²SCAN, with Bader's analysis of the density", "program": "our DFT code", "known_error": "In our tests on over 100 crystals, our DFT code's and VASP's mean charges of an element differed by 0.01 e in the median, and by about 0.3 e at most, in perchlorates, where our DFT code's match a calculation with all the electrons."}, "notes": ["A Bader charge is not an oxidation state: in a salt it's usually smaller, and in an alloy it also counts how the atoms share the space.", "Our own script averages the atoms' charges, and gives any maximum of the density on a bond between two like atoms of a non-metal or metalloid to those atoms.", "Electrons between the atoms, as in an electride, count as an atom's unless the density has a maximum there.", "The remaining notes are on the crystal's structure and ground state.", "r²SCAN can give a metal moments that are too large, or that the real one lacks, and can choose the wrong order."], "structure": {"cell": {"a": 4.13, "c": 19.572}, "sites": [["Y", "4e", 0, 0, 0.1835], ["Fe", "2a", 0, 0, 0], ["Al", "8g", 0, 0.5, 0.0656], ["Ge", "4e", 0, 0, 0.3364]], "relaxed_in": "r²SCAN", "starting_structure": "a calculated one from the Materials Cloud three-dimensional crystals database, as copied in the data set Massive Atomic Diversity"}, "values": {"mean_charges_e": {"Y": 1.56, "Fe": -4.18, "Al": 1.32, "Ge": -2.11}, "mean_basin_volumes_Å3": {"Y": 16.3, "Fe": 31.6, "Al": 10.1, "Ge": 31.2}}, "ground_state": {"method": "r²SCAN", "program": "our DFT code", "energy_above_hull_meV_per_atom": 0, "magnetic_order": "antiferromagnetic"}, "run_times": {"this_property": ["Our DFT code, r²SCAN single point with Bader charges (18 atoms, 280 k-points, spin-polarised): 47 s on 16 vCPUs (AMD EPYC)."]}}